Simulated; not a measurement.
{"material": "amorphous Ge₃₆S₅₀Se₁₄", "nominal_atomic_percent": {"Ge": 36.0, "S": 50.0, "Se": 14.0}, "how_its_cells_were_made": "A learned potential (a NEP) cooled 6 melts of about 100 atoms (starting temperature 1200 K) at 0.7 K/ps, under 0.3 GPa, and another, PET-MAD, annealed them. VASP, in r²SCAN+rVV10 without spin, then relaxed each glass's atoms and volume at 0 K. The melts were cooled under a load, which was chosen to bring six trial glasses near their measured densities. So fast a quench leaves more disorder than a real glass has, and the composition may really crystallise or unmix.", "cells": 6, "density": {"method": "The volume that VASP's r²SCAN+rVV10 gave after the learned potential's quench.", "known_error": "It was about 4% under the measured density in 32 chalcogenide glasses and films.", "g_per_cm3": 3.24}, "thermal_conductivity": {"method": "Calculated by the harmonic theory of Allen and Feldman, in r²SCAN+rVV10 without spin, by our plane-wave PAW DFT code. That relaxed each cell's atoms again at its volume, to 0.003 eV/Å, and found its force constants by perturbation theory, at 300 eV and Γ. They were interpolated to 4×4×4 wavevectors, with the long-ranged forces of the Born charges. A mode's diffusivity sums its couplings to the others by the heat flux, and we gave that sum's delta function a Gaussian's standard deviation of 0.55 to 0.58 meV, which is four spacings of the lower half of the modes. The modes have Bose–Einstein statistics, and the structure is frozen at every temperature. Anharmonicity, the long free paths of sound waves, any electrons' heat and a film's interfaces are left out.", "known_error": "It usually reads low, and it failed its check on changes. For about 35 chalcogenide glasses and films at room temperature, it gave a median of about 0.75 of the measured value, and 0.6 to 1.15 for eight in ten. Most bulk selenides read about 0.7, as did Ge₂Sb₂Te₅, the best-measured film, while one laboratory's films and two Te-rich glasses mostly read high. It followed the changes among bulk Ge–Ga–Se glasses, but among like tellurides it did worse than assuming none. Other temperatures are unchecked, and many such glasses soften or crystallise below 600 K.", "numerical_tests": "In tests on about ten chalcogenide cells, another k-point moved the value at 300 K by up to 4%, and the recommended 500 eV by about 1% at most. Leaving out the Born charges' forces lowered it by 2 to 6%. VASP's force constants, with our own sum, gave 7% more in one cell. Twice the atoms moved GeSe₂'s by −1 ± 3%.", "cautions": ["Some of these results are doubtful; see the notes after them."], "at_300_k_w_per_m_k": 0.211, "its_standard_error_over_the_cells": 0.007, "by_cell_at_300_k_w_per_m_k": {"1": 0.192, "2": 0.19, "3": 0.225, "4": 0.22, "5": 0.227, "6": 0.211}, "thermal_diffusivity_at_300_k_mm2_per_s": 0.155, "by_temperature_w_per_m_k": {"100 K": 0.17, "150 K": 0.19, "200 K": 0.201, "250 K": 0.207, "300 K": 0.211, "400 K": 0.215, "500 K": 0.217, "600 K": 0.218}, "notes_on_the_results": {"cautions": ["In cell 5, some interpolated modes away from Γ are imaginary, and are left out.", "Cell 1: It had an imaginary mode of 0.6 cm⁻¹ at Γ, and was pushed along that and relaxed again."]}}, "minimum_thermal_conductivity": {"method": "Cahill and Pohl's formula, for comparison, with the speeds of sound from Voigt's averages of VASP's r²SCAN+rVV10 elastic constants. For those a learned potential proposed how the ions follow a strain.", "known_error": "It reads high. For about 35 chalcogenides, the value at 300 K was a median 1.3 times the measured one, and 1.1 to 2.1 for eight in ten. Such cells' Young's moduli average about 14% under the measured ones, so the speeds are probably a little low.", "longitudinal_and_transverse_speeds_km_per_s": [2.82, 1.62], "at_300_k_w_per_m_k": 0.36, "at_high_temperature_w_per_m_k": 0.37}, "thermodynamics": {"method": "Our harmonic sums over the same r²SCAN+rVV10 modes of our DFT code, at constant volume.", "known_error": "They weren't checked against measurements. They leave out anharmonicity, expansion, the glass transition and the configurational entropy.", "heat_capacity_j_per_g_k": {"100 K": 0.254, "150 K": 0.33, "200 K": 0.375, "250 K": 0.403, "300 K": 0.421, "400 K": 0.44, "500 K": 0.45, "600 K": 0.455}, "vibrational_entropy_at_300_k_j_per_k_and_mole_of_atoms": 32.5, "zero_point_energy_mev_per_atom": 39.0}, "vibrations": {"method": "Our sums over the same harmonic r²SCAN+rVV10 modes and Allen–Feldman diffusivities of our DFT code, with the cells pooled. A participation ratio is 1 where all atoms share a mode's energy equally.", "known_error": "They weren't checked against measurements. In four cells of various glasses, VASP's wavenumbers agreed within about 5 cm⁻¹ (root mean square). So small a cell describes the lowest band poorly, and overstates a localised mode's participation ratio.", "columns": ["per cent of the modes", "their mean diffusivity in mm²/s", "per cent of the conductivity at 300 K", "their mean participation ratio at Γ", "per cent of the infrared intensity at Γ, by the Born charges of every cell"], "by_wavenumber_per_cm": {"0 to 50": [8.3, 0.458, 27.4, 0.41, 0.2], "50 to 100": [17.9, 0.254, 32.4, 0.44, 1.9], "100 to 150": [18.1, 0.162, 20.6, 0.42, 4.8], "150 to 200": [10.9, 0.089, 6.6, 0.28, 5.6], "200 to 250": [5.8, 0.031, 1.2, 0.12, 8.1], "250 to 300": [7.3, 0.031, 1.4, 0.1, 12.3], "300 to 350": [8.7, 0.043, 2.2, 0.12, 22.5], "350 to 400": [13.8, 0.079, 6.0, 0.2, 33.2], "400 to 450": [9.0, 0.048, 2.3, 0.14, 11.5], "450 to 500": [0.2, 0.003, 0.0, 0.05, 0.0]}}, "dielectric_response": {"method": "Perturbation theory in r²SCAN+rVV10 by our DFT code, on one shifted k-point, with the ions' part from the harmonic modes at Γ. One soft mode can dominate that part in a cell, so these are medians over every cell.", "known_error": "These weren't checked against measurements, and defect levels in a quenched cell's gap can inflate them. In 99 chalcogenide cells the electronic constant was a median 6% above that of a method in VASP, and the static one 9%.", "electronic_dielectric_constant": 5.35, "static_dielectric_constant": 8.04, "mean_born_charges_e": {"Ge": 2.48, "S": -1.46, "Se": -1.2}}, "run_times": ["r²SCAN+rVV10 relaxation, perturbation theory with a field and Allen–Feldman sums in our DFT code, 6 runs (100 atoms): 613 to 1,431 s each on 16 vCPUs (AMD EPYC)."]}